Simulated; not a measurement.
{"formula": "BaCaSn4", "space_group": "F-43m", "property": "Mössbauer parameters", "of": {"nucleus": "119Sn"}, "method": {"name": "r²SCAN", "program": "dft", "known_error": "In our tests its isomer shifts missed 27 measured ones by 0.12 mm/s on average, and its splittings were typically a quarter off, and too large for tin(II)."}, "notes": ["The parameters are for atoms at rest. Velocities are for the γ ray of 23.87 keV. The splitting has the sign of eQVzz, for the excited level's tabulated quadrupole moment Q of −132 mb (Stone, IAEA, INDC(NDS)-0833, 2021).", "The isomer shift is against CaSnO₃ or SnO₂, from the density at the nucleus by a straight line that is fitted to the measured shifts of 27 sites. How well it ranks similar crystals hasn't been tested.", "Spin–orbit coupling is left out, which can move the gradients at and beside Sn. In our tests it moved some heavy elements' by next to nothing, and Bi's in Bi₂Se₃ by over half."], "structure": {"cell": {"a": 9.025}, "sites": [["Ba", "4a", 0, 0, 0], ["Ca", "4c", 0.25, 0.25, 0.25], ["Sn", "16e", 0.6279, 0.6279, 0.6279]], "relaxed_in": "r²SCAN", "starting_structure": "a calculated one from the Alexandria database"}, "values": {"sites": {"Sn": {"isomer_shift_mm_per_s": 2.46, "quadrupole_splitting_mm_per_s": -0.83, "Vzz_1e21_V_per_m2": 10.1, "asymmetry": 0, "Vzz_axis": "along ⟨111⟩"}}}, "ground_state": {"method": "r²SCAN", "program": "dft", "energy_above_hull_meV_per_atom": 175, "magnetic_order": "none"}, "notes_on_the_results": {"notes": ["By Löwdin's projections, Sn's valence shell holds 1.53 s and 2.65 p electrons, of which the p orbital along the axis of Vzz holds 0.74 electrons, and the two across it 0.95 each on average. These counts move charge from anions to cations, so they compare only between sites with like neighbours, and to about 0.03 electron. In our tests such counts followed large changes of a gradient, but not always those of about 10%. In a few test crystals an s electron was worth about +3.6 mm/s of shift, and a p electron −0.4."]}, "run_times": {"this_property": ["r²SCAN single point with electric field gradients, 2 runs (6 atoms): 13 s (1,024 k-points) and 19 s (13×13×13 k-mesh) on 4 vCPUs (AMD EPYC).", "r²SCAN single point (6 atoms, 8×8×8 k-mesh): 12 s on 4 vCPUs (AMD EPYC).", "Together these used 2.9 vCPU-minutes."]}}